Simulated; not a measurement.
{"formula": "Cu6MnTaSe8", "space_group": "F-43m", "property": "a calculation that gave no result", "of": {"calculation": "the electrons' response", "settings": {"functional": "hse06"}}, "method": {"name": "the electrons' response in HSE06, for the crystal as relaxed in r²SCAN", "program": "dft"}, "notes": ["The remaining notes are on the crystal's structure and ground state.", "r²SCAN can choose the wrong magnetic order, or give one to a crystal that really has none."], "caution": "The crystal's structure or ground state is in some doubt; see the notes after the results.", "structure": {"cell": {"a": 11.28}, "sites": [["Cu", "24f", 0.2487, 0, 0], ["Mn", "4a", 0, 0, 0], ["Ta", "4b", 0.5, 0.5, 0.5], ["Se", "16e", 0.1201, 0.1201, 0.1201], ["Se", "16e", 0.625, 0.625, 0.625]], "relaxed_in": "r²SCAN", "starting_structure": "a calculated one, made by putting other elements into a structure from the Materials Project or the Crystallography Open Database and relaxing it with the learned potential PET-OMat"}, "ground_state": {"method": "r²SCAN", "program": "dft", "energy_above_hull_meV_per_atom": 18, "magnetic_order": "antiferromagnetic"}, "notes_on_the_results": {"notes": ["It was stopped before it finished.", "The remaining notes are on the crystal's structure and ground state.", "The ground state's band edges weren't searched for again with spin–orbit coupling, so its gap with that may be too wide.", "Calculated moments can open a gap as narrow as this crystal's in one that is really a metal, as r²SCAN's do in TaSe₂, though a real gap may also be wider."]}, "run_times": {"this_calculation": ["HSE06 single point (32 atoms, 18 k-points, spin-polarised): 2.9 min on 16 vCPUs (AMD EPYC).", "HSE06 DFPT permittivity and Born charges with their ground state, unfinished (32 atoms, 18 k-points, spin-polarised): 10 h on 32 vCPUs (AMD EPYC).", "Together these used 321 vCPU-hours."]}}